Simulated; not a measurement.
{"formula": "Rb2KNaCl4", "space_group": "Imma", "property": "relaxed structure and formation energy", "method": {"name": "r²SCAN+rVV10", "program": "dft"}, "notes": ["A learned potential took the relaxation's first steps, and DFT finished it. No distortion of lower symmetry was looked for, except any that an order of spins or orbitals brings, so the crystal may be unstable against one.", "The hull is built from a list of measured and predicted phases of these elements, in the same method. Most of those were relaxed by a learned potential and then loosely by DFT, which in a few left the potential's cell as it was.", "A label such as Rb1 counts that element's sites, in the structure's order.", "The formation energy is relative to bcc Rb, bcc K, bcc Na and Cl₂ molecules.", "Our list of phases has no other structure of this formula, so none was compared.", "The gap of a halide in r²SCAN+rVV10 is typically 25 to 35% too narrow, by our tests."], "structure": {"cell": {"a": 8.783, "b": 8.863, "c": 12.458}, "sites": [["Rb", "4a", 0, 0, 0], ["Rb", "4c", 0.25, 0.25, 0.25], ["K", "4b", 0, 0, 0.5], ["Na", "4d", 0.25, 0.25, 0.75], ["Cl", "8h", 0, 0.026, 0.7457], ["Cl", "8i", 0.2408, 0.25, 0.5154]], "relaxed_in": "r²SCAN+rVV10", "before_relaxation": {"source": "a calculated one from the Alexandria database", "space_group": "Imma", "cell": {"a": 9.003, "b": 9.044, "c": 12.744}, "sites": [["Rb", "4a", 0, 0, 0], ["Rb", "4c", 0.25, 0.25, 0.25], ["K", "4b", 0, 0, 0.5], ["Na", "4d", 0.25, 0.25, 0.75], ["Cl", "8h", 0, 0.0235, 0.7461], ["Cl", "8i", 0.2416, 0.25, 0.5143]]}}, "values": {"formation_energy_eV_per_atom": -2.217, "energy_above_hull_meV_per_atom": 33, "cohesive_energy_eV_per_atom": 3.34, "band_gap_eV": 5.49, "gap_is_direct": true, "least_direct_gap_eV": 5.49, "density_g_per_cm3": 2.57, "volume_Å3_per_atom": 30.31, "magnetic_order": "none", "dimensions_of_bonding": 3, "is_polar": false, "nearest_neighbours_Å": {"Na–Cl": 2.92, "K–Cl": 3.07, "Rb–Cl": 3.18}, "neighbours": {"Rb1": "6 Cl at 3.18 Å [RbCl₆ octahedron, angles 84 to 96°]", "Rb2": "6 Cl (4 at 3.29 and 2 at 3.31 Å) [RbCl₆ octahedron, angles 84 to 96°]", "K": "6 Cl at 3.07 Å [KCl₆ octahedron, angles 83 to 97°]", "Na": "6 Cl (2 at 2.92 and 4 at 2.96 Å) [NaCl₆ octahedron, angles 84 to 96°]", "Cl1": "2 Na at 2.96 Å, 1 K at 3.07 Å and 3 Rb (1 at 3.18 and 2 at 3.29 Å)", "Cl2": "1 Na at 2.92 Å, 2 K at 3.07 Å and 3 Rb (2 at 3.18 and 1 at 3.31 Å)"}, "lowest_mixture_of_other_formulas": [{"formula": "RbCl", "space_group": "Pm-3m", "share_of_atoms": 0.5, "formation_energy_eV_per_atom": -2.282, "structure_is_from": "the Materials Project"}, {"formula": "KCl", "space_group": "Fm-3m", "share_of_atoms": 0.25, "formation_energy_eV_per_atom": -2.288, "structure_is_from": "the Materials Project"}, {"formula": "NaCl", "space_group": "Fm-3m", "share_of_atoms": 0.25, "formation_energy_eV_per_atom": -2.147, "structure_is_from": "the Materials Project"}], "energy_above_that_mixture_meV_per_atom": 33}, "notes_on_the_results": {"notes": ["Through its 6 Cl, Na shares edges with 2 Na. That count leaves out Rb and K.", "The RbCl in the mixture lies 5 meV per atom below its usual form, which is in space group Fm-3m (COD 9009736).", "No moments survive from a start with parallel spins.", "The band gap is direct, at Γ."], "on_the_method": {"known_error": "On compounds with a large volume per atom in our tests, it missed measured formation enthalpies by 0.06 eV per atom and volumes by 1.7% on average. Its competing phases and elements may have used any of our builds. Put on one zero, their energies agreed within 0.13 meV per atom in nine of ten, but about one magnetic run in fifty ended in another state."}}, "run_times": {"relaxation_and_ground_state": ["The learned potential PET-MAD, first guess at the structure, which DFT may not use (16 atoms): 11 s on 4 vCPUs (Intel Xeon).", "r²SCAN+rVV10 single point, 2 runs (16 atoms): 18 s (72 k-points) and 29 s (3×3×3 k-mesh, spin-polarised) on 4 vCPUs (Intel Xeon).", "r²SCAN+rVV10 relaxation (16 atoms, 3×3×3 k-mesh, 4 steps): 6 s on 16 vCPUs (Intel Xeon).", "r²SCAN+rVV10 single point with band energies (16 atoms, 3×3×3 k-mesh, bands at 55 k-points): 11 s on 16 vCPUs (Intel Xeon).", "r²SCAN+rVV10 single point with band energies (16 atoms, 3×3×3 k-mesh, bands at 4 k-points): 12 s on 4 vCPUs (Intel Xeon).", "Together these used 9.2 vCPU-minutes."]}}